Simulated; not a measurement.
{"formula": "K5NaF6", "space_group": "C2/m", "property": "Bader charges", "method": {"name": "r²SCAN, with Bader's analysis of the density", "program": "our DFT code", "known_error": "In our tests on over 100 crystals, our DFT code's and VASP's mean charges of an element differed by 0.01 e in the median, and by about 0.3 e at most, in perchlorates, where our DFT code's match a calculation with all the electrons."}, "notes": ["A Bader charge is not an oxidation state: in a salt it's usually smaller, and in an alloy it also counts how the atoms share the space.", "Our own script averages the atoms' charges, and gives any maximum of the density on a bond between two like atoms of a non-metal or metalloid to those atoms.", "The remaining notes are on the crystal's structure and ground state.", "The gap of a halide in r²SCAN is typically 25 to 35% too narrow, by our tests."], "structure": {"cell": {"a": 6.388, "b": 11.061, "c": 6.37, "beta": 109.56}, "sites": [["K", "2a", 0, 0, 0], ["K", "4g", 0, 0.3328, 0], ["K", "4h", 0, 0.1667, 0.5], ["Na", "2d", 0, 0.5, 0.5], ["F", "4i", 0.2679, 0, 0.7359], ["F", "8j", 0.2364, 0.3435, 0.7394]], "relaxed_in": "r²SCAN", "starting_structure": "a calculated one from the Alexandria database"}, "values": {"mean_charges_e": {"K": 0.87, "Na": 0.9, "F": -0.87}, "mean_basin_volumes_Å3": {"K": 19.1, "Na": 9.1, "F": 17.9}}, "ground_state": {"method": "r²SCAN", "program": "our DFT code", "energy_above_hull_meV_per_atom": 24, "magnetic_order": "none"}, "run_times": {"this_property": ["Our DFT code, r²SCAN single point with Bader charges (12 atoms, 192 k-points): 20 s on 4 vCPUs (Intel Xeon)."]}}